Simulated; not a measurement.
{"series": "the passivants of one bond (at Si89–Si104, one of the stack's own Si–Si bonds) in a stack of SiO₂ on strained Si₀.₅Ge₀.₅(001), by the passivant", "what_changes": "the passivant", "about": "These values are gathered from the members' own records, and the series may have further members that aren't given here. A pair of members is compared in the methods that have both. The methods disagree on it if two put it in opposite orders, each by more than any stated margin, and it's otherwise too close to tell if one is within that margin. Signs are counted likewise. A percentage is null where the mean size is within the margin. Agreement between methods doesn't show that they're right.", "quantities": [{"quantity": "the binding energy against the free atoms or radicals, in eV, with the Fermi level at mid-gap in Si₀.₅Ge₀.₅", "methods_and_checks": ["Plane-wave PAW DFT, with waves that fade out about a cutoff of 510 eV and end at 561, the one k-point (¼, ¼, ¼) and 0.01 eV of Gaussian smearing. The meta-GGA r²SCAN and the screened hybrid HSE06 each relaxed all the atoms, at a fixed lattice. The learned potential PET-MAD proposed the forms. Each defect is in its lowest held charge, and a group such as OH is whole unless a note says otherwise. A layer's band edges are calculated apart, in the same functional on a k-mesh, and lined up by the potential at its inner atoms. They are the bulk material's, and lack a thin layer's confinement, though a monolayer's are those of the lone sheet. A crystal's have r²SCAN's shift from spin–orbit coupling, which nothing else has, and a glass's lie in the tails of its bands. Against 10 measured activation energies of H₂'s reaction with dangling bonds and of the H's loss, with zero-point terms, HSE06 was 0.35 eV off on average (16% of their size). That missed our marks, but beat predicting no change between like cases. The others' mean misses were: HISS 0.36 eV (17%), r²SCAN 0.39 eV (18%). At the Si and Ge of a channel, its barriers counted from H₂ in the gas were on average 0.33 eV too low (21%), and its energies to free an H atom 0.48 eV too high (18%). Some of the measured barriers count from H₂ dissolved in the oxide, which could move that first error by 0.1 eV (6%) either way. Those are all in Si, SiGe, SiC or SiO₂, and no other material's, passivant's or step's energy was checked. r²SCAN's anharmonic X–H stretches were on average 2.6% from 12 measured ones, some of them on free surfaces. That failed our check, as it did no better between like cases than predicting no change. Against 10 measured levels of dangling bonds at Si and SiC under SiO₂, HSE06 was 0.58 eV off on average (28% of the gap). That failed our check, as it did no better between like cases than predicting no change. On Si its +1/0 levels were on average 0.31 eV too low (28%), and its 0/−1 levels 0.13 eV too high (12%). On SiC those of a C adatom over a second-layer C, which may not be the measured centre, were 2.01 eV too high (62%). Against 46 measured levels of main-group defects in bulk crystals, placed in the middle of such stacks' channels, HSE06 gave a value for 43, and was 0.13 eV off on average (7% of the gap). That missed our marks, but beat predicting no change between like cases. Against 24 measured levels of transition metals placed likewise, HSE06 was 0.18 eV off on average (13% of the gap). That passed our check. Against 9 measured levels in insulators, which are less surely assigned, HSE06 gave a value for 7, and was 0.54 eV off on average (8% of the insulator's calculated gap), mostly too low. That missed our marks, but beat predicting no change between like cases. Against 36 measured valence offsets at insulators, HSE06 was 0.73 eV off on average (36% of their size), mostly too low. That missed our marks, but beat predicting no change between like cases. HSE06's isotropic hyperfine couplings were a median of 22% from 9 measured ones. That missed our marks, but beat predicting no change between like cases. For SiO₂ on strained Si₀.₅Ge₀.₅(001), the HSE06 barrier for electrons from Si₀.₅Ge₀.₅ into amorphous SiO₂, as a mean over its interfaces, is 0.70 eV (23%) under one laboratory's measurement. On SiO₂ on strained Si₀.₅Ge₀.₅(001): The disorder of so small a cell leaves a built-in field of about 0.5 V/nm in the film, in HSE06, which shifts its levels with depth."], "members": [{"member": "2 F", "HSE06": 9.26, "HISS": 9.53, "r²SCAN": 9.81}, {"member": "2 H", "note": "In HSE06's charge +2 the passivant has left the defect's own atoms, and bonds to O108 and O144. In HSE06's charge +1 the passivant has left the defect's own atoms, and bonds to O108 and O144. In HSE06's charge +1 the named bond is still whole, and another has broken. With the passivant: In HSE06 these atoms have left their sites in the clean stack, by up to 1.6 Å: in charge 0, Si104. The energies and levels of such a charge include that rearrangement. With the passivant: In HSE06's charge +1 the defect's rebonding has left Si90 short of a bond, about 4 Å away and 2.4 Å into the Si₀.₅Ge₀.₅ from interface 1, strained Si₀.₅Ge₀.₅(001) under SiO₂. In charge +1 an unpaired electron is centred there. A carrier on such an atom counts as staying at the defect, but the place given and the model of the images don't follow it there. ", "HSE06": 4.34, "HISS": 4.51, "r²SCAN": 4.54}, {"member": "Cl", "note": "At mid-gap HSE06 has the charge 0 when bare, and −1 with the passivant. In HSE06's charge +1 the passivant has left the defect's own atoms, and bonds to Si125. In HSE06's charge 0 the passivant has left the defect's own atoms, and bonds to Si125. In HSE06's charge −1 the passivant has left the defect's own atoms, and bonds to Si125. In HSE06's charge +1 and 0 the named bond is still whole, and another has broken.", "HSE06": 1.65, "HISS": 1.57, "r²SCAN": 2.03}, {"member": "F", "note": "At mid-gap HSE06 has the charge 0 when bare, and −1 with the passivant. In HSE06's charge 0 the passivant has left the defect's own atoms, and bonds to Si125.", "HSE06": 3.62, "HISS": 3.8, "r²SCAN": 4.0}, {"member": "H", "note": "At mid-gap HSE06 has the charge 0 when bare, and −1 with the passivant.", "HSE06": 1.0, "HISS": 0.99, "r²SCAN": 1.21}, {"member": "H and F", "HSE06": 6.77, "HISS": 7.0, "r²SCAN": 7.15}, {"member": "H and OH", "note": "With the passivant: In HSE06's charge +1 the defect's rebonding has left Ge103 short of a bond, about 3 Å away and 0.9 Å into the Si₀.₅Ge₀.₅ from interface 1, strained Si₀.₅Ge₀.₅(001) under SiO₂. In charge +1 an unpaired electron is centred there. A carrier on such an atom counts as staying at the defect, but the place given and the model of the images don't follow it there. ", "HSE06": 5.32, "HISS": 5.48, "r²SCAN": 5.62}, {"member": "N", "note": "At mid-gap HSE06 has the charge 0 when bare, and +1 with the passivant. In HSE06's charge +1 the named bond is still whole, and another has broken. With the passivant: In HSE06's charge 0 and −1 the defect's rebonding has left Ge95 short of a bond, about 5 Å away and 2.3 Å into the Si₀.₅Ge₀.₅ from interface 1, strained Si₀.₅Ge₀.₅(001) under SiO₂. In charge 0 an unpaired electron is centred there. A carrier on such an atom counts as staying at the defect, but the place given and the model of the images don't follow it there. ", "HSE06": 6.22, "HISS": 6.35, "r²SCAN": 6.18}, {"member": "NH", "HSE06": 4.71, "HISS": 4.76, "r²SCAN": 4.86}, {"member": "O", "HSE06": 7.05, "HISS": 7.22, "r²SCAN": 7.35}, {"member": "S", "HSE06": 3.54, "HISS": 3.52, "r²SCAN": 3.71}], "agreement": {"margin": 0.05, "all methods": {"on_each_member's_sign": {"agree": 11, "disagree": 0}, "on_each_pair's_order": {"agree": 55, "disagree": 0}}, "HISS against HSE06": {"on_each_member's_sign": {"agree": 11, "disagree": 0}, "on_each_pair's_order": {"agree": 55, "disagree": 0}, "mean_difference": 0.114, "mean_absolute_difference_as_percent_of_the_mean_size": 2.7, "mean_absolute_difference_in_changes_between_members_as_percent_of_their_mean_size": 4.6}, "r²SCAN against HSE06": {"on_each_member's_sign": {"agree": 11, "disagree": 0}, "on_each_pair's_order": {"agree": 55, "disagree": 0}, "mean_difference": 0.271, "mean_absolute_difference_as_percent_of_the_mean_size": 5.7, "mean_absolute_difference_in_changes_between_members_as_percent_of_their_mean_size": 6.3}}}, {"quantity": "the energy that passivation takes up, in eV, with atoms exchanged with their elements and the Fermi level at mid-gap in Si₀.₅Ge₀.₅", "methods_and_checks": ["Plane-wave PAW DFT, with waves that fade out about a cutoff of 510 eV and end at 561, the one k-point (¼, ¼, ¼) and 0.01 eV of Gaussian smearing. The meta-GGA r²SCAN and the screened hybrid HSE06 each relaxed all the atoms, at a fixed lattice. The learned potential PET-MAD proposed the forms. Each defect is in its lowest held charge, and a group such as OH is whole unless a note says otherwise. A layer's band edges are calculated apart, in the same functional on a k-mesh, and lined up by the potential at its inner atoms. They are the bulk material's, and lack a thin layer's confinement, though a monolayer's are those of the lone sheet. A crystal's have r²SCAN's shift from spin–orbit coupling, which nothing else has, and a glass's lie in the tails of its bands. Against 10 measured activation energies of H₂'s reaction with dangling bonds and of the H's loss, with zero-point terms, HSE06 was 0.35 eV off on average (16% of their size). That missed our marks, but beat predicting no change between like cases. The others' mean misses were: HISS 0.36 eV (17%), r²SCAN 0.39 eV (18%). At the Si and Ge of a channel, its barriers counted from H₂ in the gas were on average 0.33 eV too low (21%), and its energies to free an H atom 0.48 eV too high (18%). Some of the measured barriers count from H₂ dissolved in the oxide, which could move that first error by 0.1 eV (6%) either way. Those are all in Si, SiGe, SiC or SiO₂, and no other material's, passivant's or step's energy was checked. r²SCAN's anharmonic X–H stretches were on average 2.6% from 12 measured ones, some of them on free surfaces. That failed our check, as it did no better between like cases than predicting no change. Against 10 measured levels of dangling bonds at Si and SiC under SiO₂, HSE06 was 0.58 eV off on average (28% of the gap). That failed our check, as it did no better between like cases than predicting no change. On Si its +1/0 levels were on average 0.31 eV too low (28%), and its 0/−1 levels 0.13 eV too high (12%). On SiC those of a C adatom over a second-layer C, which may not be the measured centre, were 2.01 eV too high (62%). Against 46 measured levels of main-group defects in bulk crystals, placed in the middle of such stacks' channels, HSE06 gave a value for 43, and was 0.13 eV off on average (7% of the gap). That missed our marks, but beat predicting no change between like cases. Against 24 measured levels of transition metals placed likewise, HSE06 was 0.18 eV off on average (13% of the gap). That passed our check. Against 9 measured levels in insulators, which are less surely assigned, HSE06 gave a value for 7, and was 0.54 eV off on average (8% of the insulator's calculated gap), mostly too low. That missed our marks, but beat predicting no change between like cases. Against 36 measured valence offsets at insulators, HSE06 was 0.73 eV off on average (36% of their size), mostly too low. That missed our marks, but beat predicting no change between like cases. HSE06's isotropic hyperfine couplings were a median of 22% from 9 measured ones. That missed our marks, but beat predicting no change between like cases. For SiO₂ on strained Si₀.₅Ge₀.₅(001), the HSE06 barrier for electrons from Si₀.₅Ge₀.₅ into amorphous SiO₂, as a mean over its interfaces, is 0.70 eV (23%) under one laboratory's measurement. On SiO₂ on strained Si₀.₅Ge₀.₅(001): The disorder of so small a cell leaves a built-in field of about 0.5 V/nm in the film, in HSE06, which shifts its levels with depth."], "members": [{"member": "2 F", "HSE06": -7.7, "HISS": -8.23, "r²SCAN": -8.1}, {"member": "2 H", "note": "In HSE06's charge +2 the passivant has left the defect's own atoms, and bonds to O108 and O144. In HSE06's charge +1 the passivant has left the defect's own atoms, and bonds to O108 and O144. In HSE06's charge +1 the named bond is still whole, and another has broken. With the passivant: In HSE06 these atoms have left their sites in the clean stack, by up to 1.6 Å: in charge 0, Si104. The energies and levels of such a charge include that rearrangement. With the passivant: In HSE06's charge +1 the defect's rebonding has left Si90 short of a bond, about 4 Å away and 2.4 Å into the Si₀.₅Ge₀.₅ from interface 1, strained Si₀.₅Ge₀.₅(001) under SiO₂. In charge +1 an unpaired electron is centred there. A carrier on such an atom counts as staying at the defect, but the place given and the model of the images don't follow it there. ", "HSE06": 0.19, "HISS": 0.01, "r²SCAN": 0.12}, {"member": "Cl", "note": "At mid-gap HSE06 has the charge 0 when bare, and −1 with the passivant. In HSE06's charge +1 the passivant has left the defect's own atoms, and bonds to Si125. In HSE06's charge 0 the passivant has left the defect's own atoms, and bonds to Si125. In HSE06's charge −1 the passivant has left the defect's own atoms, and bonds to Si125. In HSE06's charge +1 and 0 the named bond is still whole, and another has broken.", "HSE06": -0.34, "HISS": -0.37, "r²SCAN": -0.74}, {"member": "F", "note": "At mid-gap HSE06 has the charge 0 when bare, and −1 with the passivant. In HSE06's charge 0 the passivant has left the defect's own atoms, and bonds to Si125.", "HSE06": -2.85, "HISS": -3.15, "r²SCAN": -3.14}, {"member": "H", "note": "At mid-gap HSE06 has the charge 0 when bare, and −1 with the passivant.", "HSE06": 1.26, "HISS": 1.27, "r²SCAN": 1.12}, {"member": "H and F", "HSE06": -3.73, "HISS": -4.09, "r²SCAN": -3.96}, {"member": "H and OH", "note": "With the passivant: In HSE06's charge +1 the defect's rebonding has left Ge103 short of a bond, about 3 Å away and 0.9 Å into the Si₀.₅Ge₀.₅ from interface 1, strained Si₀.₅Ge₀.₅(001) under SiO₂. In charge +1 an unpaired electron is centred there. A carrier on such an atom counts as staying at the defect, but the place given and the model of the images don't follow it there. ", "HSE06": -2.66, "HISS": -2.99, "r²SCAN": -2.83}, {"member": "N", "note": "At mid-gap HSE06 has the charge 0 when bare, and +1 with the passivant. In HSE06's charge +1 the named bond is still whole, and another has broken. With the passivant: In HSE06's charge 0 and −1 the defect's rebonding has left Ge95 short of a bond, about 5 Å away and 2.3 Å into the Si₀.₅Ge₀.₅ from interface 1, strained Si₀.₅Ge₀.₅(001) under SiO₂. In charge 0 an unpaired electron is centred there. A carrier on such an atom counts as staying at the defect, but the place given and the model of the images don't follow it there. ", "HSE06": -1.31, "HISS": -1.66, "r²SCAN": -1.39}, {"member": "NH", "HSE06": -1.24, "HISS": -1.45, "r²SCAN": -1.41}, {"member": "O", "HSE06": -4.34, "HISS": -4.69, "r²SCAN": -4.52}, {"member": "S", "HSE06": -0.69, "HISS": -0.83, "r²SCAN": -0.76}], "agreement": {"margin": 0.05, "all methods": {"on_each_member's_sign": {"agree": 10, "disagree": 0, "too_close_to_tell": 1}, "on_each_pair's_order": {"agree": 53, "disagree": 0, "too_close_to_tell": 2}}, "HISS against HSE06": {"on_each_member's_sign": {"agree": 10, "disagree": 0, "too_close_to_tell": 1}, "on_each_pair's_order": {"agree": 55, "disagree": 0}, "mean_difference": -0.252, "mean_absolute_difference_as_percent_of_the_mean_size": 10.6, "mean_absolute_difference_in_changes_between_members_as_percent_of_their_mean_size": 6.5}, "r²SCAN against HSE06": {"on_each_member's_sign": {"agree": 11, "disagree": 0}, "on_each_pair's_order": {"agree": 53, "disagree": 0, "too_close_to_tell": 2}, "mean_difference": -0.2, "mean_absolute_difference_as_percent_of_the_mean_size": 8.4, "mean_absolute_difference_in_changes_between_members_as_percent_of_their_mean_size": 4.8}}}, {"quantity": "the level +2/+1 with the passivant, in eV over the valence edge of Si₀.₅Ge₀.₅", "methods_and_checks": ["Plane-wave PAW DFT, with waves that fade out about a cutoff of 510 eV and end at 561, the one k-point (¼, ¼, ¼) and 0.01 eV of Gaussian smearing. The meta-GGA r²SCAN and the screened hybrid HSE06 each relaxed all the atoms, at a fixed lattice. The learned potential PET-MAD proposed the forms. Each defect is in its lowest held charge, and a group such as OH is whole unless a note says otherwise. A layer's band edges are calculated apart, in the same functional on a k-mesh, and lined up by the potential at its inner atoms. They are the bulk material's, and lack a thin layer's confinement, though a monolayer's are those of the lone sheet. A crystal's have r²SCAN's shift from spin–orbit coupling, which nothing else has, and a glass's lie in the tails of its bands. Against 10 measured activation energies of H₂'s reaction with dangling bonds and of the H's loss, with zero-point terms, HSE06 was 0.35 eV off on average (16% of their size). That missed our marks, but beat predicting no change between like cases. The others' mean misses were: HISS 0.36 eV (17%), r²SCAN 0.39 eV (18%). At the Si and Ge of a channel, its barriers counted from H₂ in the gas were on average 0.33 eV too low (21%), and its energies to free an H atom 0.48 eV too high (18%). Some of the measured barriers count from H₂ dissolved in the oxide, which could move that first error by 0.1 eV (6%) either way. Those are all in Si, SiGe, SiC or SiO₂, and no other material's, passivant's or step's energy was checked. r²SCAN's anharmonic X–H stretches were on average 2.6% from 12 measured ones, some of them on free surfaces. That failed our check, as it did no better between like cases than predicting no change. Against 10 measured levels of dangling bonds at Si and SiC under SiO₂, HSE06 was 0.58 eV off on average (28% of the gap). That failed our check, as it did no better between like cases than predicting no change. On Si its +1/0 levels were on average 0.31 eV too low (28%), and its 0/−1 levels 0.13 eV too high (12%). On SiC those of a C adatom over a second-layer C, which may not be the measured centre, were 2.01 eV too high (62%). Against 46 measured levels of main-group defects in bulk crystals, placed in the middle of such stacks' channels, HSE06 gave a value for 43, and was 0.13 eV off on average (7% of the gap). That missed our marks, but beat predicting no change between like cases. Against 24 measured levels of transition metals placed likewise, HSE06 was 0.18 eV off on average (13% of the gap). That passed our check. Against 9 measured levels in insulators, which are less surely assigned, HSE06 gave a value for 7, and was 0.54 eV off on average (8% of the insulator's calculated gap), mostly too low. That missed our marks, but beat predicting no change between like cases. Against 36 measured valence offsets at insulators, HSE06 was 0.73 eV off on average (36% of their size), mostly too low. That missed our marks, but beat predicting no change between like cases. HSE06's isotropic hyperfine couplings were a median of 22% from 9 measured ones. That missed our marks, but beat predicting no change between like cases. For SiO₂ on strained Si₀.₅Ge₀.₅(001), the HSE06 barrier for electrons from Si₀.₅Ge₀.₅ into amorphous SiO₂, as a mean over its interfaces, is 0.70 eV (23%) under one laboratory's measurement. On SiO₂ on strained Si₀.₅Ge₀.₅(001): The disorder of so small a cell leaves a built-in field of about 0.5 V/nm in the film, in HSE06, which shifts its levels with depth."], "members": [{"member": "2 F", "note": "In HSE06 these two charges are never the lowest together.", "HSE06": -0.52, "HISS": -0.49, "TASK": -0.74}, {"member": "2 H", "note": "In HSE06 these two charges are never the lowest together. In HSE06's charge +2 the passivant has left the defect's own atoms, and bonds to O108 and O144. In HSE06's charge +1 the passivant has left the defect's own atoms, and bonds to O108 and O144. In HSE06's charge +1 the named bond is still whole, and another has broken. With the passivant: In HSE06 these atoms have left their sites in the clean stack, by up to 1.6 Å: in charge 0, Si104. The energies and levels of such a charge include that rearrangement. With the passivant: In HSE06's charge +1 the defect's rebonding has left Si90 short of a bond, about 4 Å away and 2.4 Å into the Si₀.₅Ge₀.₅ from interface 1, strained Si₀.₅Ge₀.₅(001) under SiO₂. In charge +1 an unpaired electron is centred there. A carrier on such an atom counts as staying at the defect, but the place given and the model of the images don't follow it there. ", "r²SCAN": -0.7}, {"member": "H and F", "note": "In HSE06 these two charges are never the lowest together.", "HSE06": -0.52, "HISS": -0.5, "TASK": -0.72}, {"member": "H and OH", "note": "In HSE06 these two charges are never the lowest together. With the passivant: In HSE06's charge +1 the defect's rebonding has left Ge103 short of a bond, about 3 Å away and 0.9 Å into the Si₀.₅Ge₀.₅ from interface 1, strained Si₀.₅Ge₀.₅(001) under SiO₂. In charge +1 an unpaired electron is centred there. A carrier on such an atom counts as staying at the defect, but the place given and the model of the images don't follow it there. ", "HSE06": -0.43, "HISS": -0.4, "TASK": -0.72, "r²SCAN": -0.67}]}, {"quantity": "the level +2/0 with the passivant, in eV over the valence edge of Si₀.₅Ge₀.₅", "methods_and_checks": ["Plane-wave PAW DFT, with waves that fade out about a cutoff of 510 eV and end at 561, the one k-point (¼, ¼, ¼) and 0.01 eV of Gaussian smearing. The meta-GGA r²SCAN and the screened hybrid HSE06 each relaxed all the atoms, at a fixed lattice. The learned potential PET-MAD proposed the forms. Each defect is in its lowest held charge, and a group such as OH is whole unless a note says otherwise. A layer's band edges are calculated apart, in the same functional on a k-mesh, and lined up by the potential at its inner atoms. They are the bulk material's, and lack a thin layer's confinement, though a monolayer's are those of the lone sheet. A crystal's have r²SCAN's shift from spin–orbit coupling, which nothing else has, and a glass's lie in the tails of its bands. Against 10 measured activation energies of H₂'s reaction with dangling bonds and of the H's loss, with zero-point terms, HSE06 was 0.35 eV off on average (16% of their size). That missed our marks, but beat predicting no change between like cases. The others' mean misses were: HISS 0.36 eV (17%), r²SCAN 0.39 eV (18%). At the Si and Ge of a channel, its barriers counted from H₂ in the gas were on average 0.33 eV too low (21%), and its energies to free an H atom 0.48 eV too high (18%). Some of the measured barriers count from H₂ dissolved in the oxide, which could move that first error by 0.1 eV (6%) either way. Those are all in Si, SiGe, SiC or SiO₂, and no other material's, passivant's or step's energy was checked. r²SCAN's anharmonic X–H stretches were on average 2.6% from 12 measured ones, some of them on free surfaces. That failed our check, as it did no better between like cases than predicting no change. Against 10 measured levels of dangling bonds at Si and SiC under SiO₂, HSE06 was 0.58 eV off on average (28% of the gap). That failed our check, as it did no better between like cases than predicting no change. On Si its +1/0 levels were on average 0.31 eV too low (28%), and its 0/−1 levels 0.13 eV too high (12%). On SiC those of a C adatom over a second-layer C, which may not be the measured centre, were 2.01 eV too high (62%). Against 46 measured levels of main-group defects in bulk crystals, placed in the middle of such stacks' channels, HSE06 gave a value for 43, and was 0.13 eV off on average (7% of the gap). That missed our marks, but beat predicting no change between like cases. Against 24 measured levels of transition metals placed likewise, HSE06 was 0.18 eV off on average (13% of the gap). That passed our check. Against 9 measured levels in insulators, which are less surely assigned, HSE06 gave a value for 7, and was 0.54 eV off on average (8% of the insulator's calculated gap), mostly too low. That missed our marks, but beat predicting no change between like cases. Against 36 measured valence offsets at insulators, HSE06 was 0.73 eV off on average (36% of their size), mostly too low. That missed our marks, but beat predicting no change between like cases. HSE06's isotropic hyperfine couplings were a median of 22% from 9 measured ones. That missed our marks, but beat predicting no change between like cases. For SiO₂ on strained Si₀.₅Ge₀.₅(001), the HSE06 barrier for electrons from Si₀.₅Ge₀.₅ into amorphous SiO₂, as a mean over its interfaces, is 0.70 eV (23%) under one laboratory's measurement. On SiO₂ on strained Si₀.₅Ge₀.₅(001): The disorder of so small a cell leaves a built-in field of about 0.5 V/nm in the film, in HSE06, which shifts its levels with depth."], "members": [{"member": "2 F", "HISS": -0.68, "TASK": -0.95}, {"member": "2 H", "note": "In HSE06's charge +2 the passivant has left the defect's own atoms, and bonds to O108 and O144. In HSE06's charge +1 the passivant has left the defect's own atoms, and bonds to O108 and O144. In HSE06's charge +1 the named bond is still whole, and another has broken. With the passivant: In HSE06 these atoms have left their sites in the clean stack, by up to 1.6 Å: in charge 0, Si104. The energies and levels of such a charge include that rearrangement. With the passivant: In HSE06's charge +1 the defect's rebonding has left Si90 short of a bond, about 4 Å away and 2.4 Å into the Si₀.₅Ge₀.₅ from interface 1, strained Si₀.₅Ge₀.₅(001) under SiO₂. In charge +1 an unpaired electron is centred there. A carrier on such an atom counts as staying at the defect, but the place given and the model of the images don't follow it there. ", "HSE06": -1.12, "HISS": -1.12, "TASK": -1.74, "r²SCAN": -1.42}, {"member": "H and F", "HSE06": -0.77, "HISS": -0.7, "TASK": -0.87}, {"member": "H and OH", "note": "With the passivant: In HSE06's charge +1 the defect's rebonding has left Ge103 short of a bond, about 3 Å away and 0.9 Å into the Si₀.₅Ge₀.₅ from interface 1, strained Si₀.₅Ge₀.₅(001) under SiO₂. In charge +1 an unpaired electron is centred there. A carrier on such an atom counts as staying at the defect, but the place given and the model of the images don't follow it there. ", "HSE06": -0.54, "HISS": -0.44, "TASK": -0.79, "r²SCAN": -0.76}]}, {"quantity": "the level +1/0 with the passivant, in eV over the valence edge of Si₀.₅Ge₀.₅", "methods_and_checks": ["Plane-wave PAW DFT, with waves that fade out about a cutoff of 510 eV and end at 561, the one k-point (¼, ¼, ¼) and 0.01 eV of Gaussian smearing. The meta-GGA r²SCAN and the screened hybrid HSE06 each relaxed all the atoms, at a fixed lattice. The learned potential PET-MAD proposed the forms. Each defect is in its lowest held charge, and a group such as OH is whole unless a note says otherwise. A layer's band edges are calculated apart, in the same functional on a k-mesh, and lined up by the potential at its inner atoms. They are the bulk material's, and lack a thin layer's confinement, though a monolayer's are those of the lone sheet. A crystal's have r²SCAN's shift from spin–orbit coupling, which nothing else has, and a glass's lie in the tails of its bands. Against 10 measured activation energies of H₂'s reaction with dangling bonds and of the H's loss, with zero-point terms, HSE06 was 0.35 eV off on average (16% of their size). That missed our marks, but beat predicting no change between like cases. The others' mean misses were: HISS 0.36 eV (17%), r²SCAN 0.39 eV (18%). At the Si and Ge of a channel, its barriers counted from H₂ in the gas were on average 0.33 eV too low (21%), and its energies to free an H atom 0.48 eV too high (18%). Some of the measured barriers count from H₂ dissolved in the oxide, which could move that first error by 0.1 eV (6%) either way. Those are all in Si, SiGe, SiC or SiO₂, and no other material's, passivant's or step's energy was checked. r²SCAN's anharmonic X–H stretches were on average 2.6% from 12 measured ones, some of them on free surfaces. That failed our check, as it did no better between like cases than predicting no change. Against 10 measured levels of dangling bonds at Si and SiC under SiO₂, HSE06 was 0.58 eV off on average (28% of the gap). That failed our check, as it did no better between like cases than predicting no change. On Si its +1/0 levels were on average 0.31 eV too low (28%), and its 0/−1 levels 0.13 eV too high (12%). On SiC those of a C adatom over a second-layer C, which may not be the measured centre, were 2.01 eV too high (62%). Against 46 measured levels of main-group defects in bulk crystals, placed in the middle of such stacks' channels, HSE06 gave a value for 43, and was 0.13 eV off on average (7% of the gap). That missed our marks, but beat predicting no change between like cases. Against 24 measured levels of transition metals placed likewise, HSE06 was 0.18 eV off on average (13% of the gap). That passed our check. Against 9 measured levels in insulators, which are less surely assigned, HSE06 gave a value for 7, and was 0.54 eV off on average (8% of the insulator's calculated gap), mostly too low. That missed our marks, but beat predicting no change between like cases. Against 36 measured valence offsets at insulators, HSE06 was 0.73 eV off on average (36% of their size), mostly too low. That missed our marks, but beat predicting no change between like cases. HSE06's isotropic hyperfine couplings were a median of 22% from 9 measured ones. That missed our marks, but beat predicting no change between like cases. For SiO₂ on strained Si₀.₅Ge₀.₅(001), the HSE06 barrier for electrons from Si₀.₅Ge₀.₅ into amorphous SiO₂, as a mean over its interfaces, is 0.70 eV (23%) under one laboratory's measurement. On SiO₂ on strained Si₀.₅Ge₀.₅(001): The disorder of so small a cell leaves a built-in field of about 0.5 V/nm in the film, in HSE06, which shifts its levels with depth."], "members": [{"member": "2 F", "note": "In HSE06 these two charges are never the lowest together.", "HSE06": -1.04, "HISS": -0.86, "TASK": -1.15, "r²SCAN": -1.24}, {"member": "2 H", "note": "In HSE06 these two charges are never the lowest together. In HSE06's charge +2 the passivant has left the defect's own atoms, and bonds to O108 and O144. In HSE06's charge +1 the passivant has left the defect's own atoms, and bonds to O108 and O144. In HSE06's charge +1 the named bond is still whole, and another has broken. With the passivant: In HSE06 these atoms have left their sites in the clean stack, by up to 1.6 Å: in charge 0, Si104. The energies and levels of such a charge include that rearrangement. With the passivant: In HSE06's charge +1 the defect's rebonding has left Si90 short of a bond, about 4 Å away and 2.4 Å into the Si₀.₅Ge₀.₅ from interface 1, strained Si₀.₅Ge₀.₅(001) under SiO₂. In charge +1 an unpaired electron is centred there. A carrier on such an atom counts as staying at the defect, but the place given and the model of the images don't follow it there. ", "HSE06": -1.79, "HISS": -1.88, "TASK": -2.7, "r²SCAN": -2.14}, {"member": "Cl", "note": "In HSE06's charge +1 the passivant has left the defect's own atoms, and bonds to Si125. In HSE06's charge 0 the passivant has left the defect's own atoms, and bonds to Si125. In HSE06's charge −1 the passivant has left the defect's own atoms, and bonds to Si125. In HSE06's charge +1 and 0 the named bond is still whole, and another has broken.", "HSE06": -0.14, "HISS": -0.07, "TASK": -0.54}, {"member": "F", "note": "In HSE06 these two charges are never the lowest together. In HSE06's charge 0 the passivant has left the defect's own atoms, and bonds to Si125.", "HSE06": 0.49, "HISS": 0.66, "TASK": 0.03, "r²SCAN": 0.25}, {"member": "H", "note": "In HSE06 these two charges are never the lowest together.", "HSE06": 0.39, "HISS": 0.55, "TASK": 0.35, "r²SCAN": 0.16}, {"member": "H and F", "note": "In HSE06 these two charges are never the lowest together.", "HSE06": -1.01, "HISS": -0.9, "TASK": -1.01, "r²SCAN": -1.16}, {"member": "H and OH", "note": "In HSE06 these two charges are never the lowest together. With the passivant: In HSE06's charge +1 the defect's rebonding has left Ge103 short of a bond, about 3 Å away and 0.9 Å into the Si₀.₅Ge₀.₅ from interface 1, strained Si₀.₅Ge₀.₅(001) under SiO₂. In charge +1 an unpaired electron is centred there. A carrier on such an atom counts as staying at the defect, but the place given and the model of the images don't follow it there. ", "HSE06": -0.64, "HISS": -0.47, "TASK": -0.85, "r²SCAN": -0.85}, {"member": "N", "note": "In HSE06 these two charges are never the lowest together. In HSE06's charge +1 the named bond is still whole, and another has broken. With the passivant: In HSE06's charge 0 and −1 the defect's rebonding has left Ge95 short of a bond, about 5 Å away and 2.3 Å into the Si₀.₅Ge₀.₅ from interface 1, strained Si₀.₅Ge₀.₅(001) under SiO₂. In charge 0 an unpaired electron is centred there. A carrier on such an atom counts as staying at the defect, but the place given and the model of the images don't follow it there. ", "HSE06": 0.73, "HISS": 1.0, "TASK": 0.32, "r²SCAN": 0.39}]}, {"quantity": "the level 0/−1 with the passivant, in eV over the valence edge of Si₀.₅Ge₀.₅", "methods_and_checks": ["Plane-wave PAW DFT, with waves that fade out about a cutoff of 510 eV and end at 561, the one k-point (¼, ¼, ¼) and 0.01 eV of Gaussian smearing. The meta-GGA r²SCAN and the screened hybrid HSE06 each relaxed all the atoms, at a fixed lattice. The learned potential PET-MAD proposed the forms. Each defect is in its lowest held charge, and a group such as OH is whole unless a note says otherwise. A layer's band edges are calculated apart, in the same functional on a k-mesh, and lined up by the potential at its inner atoms. They are the bulk material's, and lack a thin layer's confinement, though a monolayer's are those of the lone sheet. A crystal's have r²SCAN's shift from spin–orbit coupling, which nothing else has, and a glass's lie in the tails of its bands. Against 10 measured activation energies of H₂'s reaction with dangling bonds and of the H's loss, with zero-point terms, HSE06 was 0.35 eV off on average (16% of their size). That missed our marks, but beat predicting no change between like cases. The others' mean misses were: HISS 0.36 eV (17%), r²SCAN 0.39 eV (18%). At the Si and Ge of a channel, its barriers counted from H₂ in the gas were on average 0.33 eV too low (21%), and its energies to free an H atom 0.48 eV too high (18%). Some of the measured barriers count from H₂ dissolved in the oxide, which could move that first error by 0.1 eV (6%) either way. Those are all in Si, SiGe, SiC or SiO₂, and no other material's, passivant's or step's energy was checked. r²SCAN's anharmonic X–H stretches were on average 2.6% from 12 measured ones, some of them on free surfaces. That failed our check, as it did no better between like cases than predicting no change. Against 10 measured levels of dangling bonds at Si and SiC under SiO₂, HSE06 was 0.58 eV off on average (28% of the gap). That failed our check, as it did no better between like cases than predicting no change. On Si its +1/0 levels were on average 0.31 eV too low (28%), and its 0/−1 levels 0.13 eV too high (12%). On SiC those of a C adatom over a second-layer C, which may not be the measured centre, were 2.01 eV too high (62%). Against 46 measured levels of main-group defects in bulk crystals, placed in the middle of such stacks' channels, HSE06 gave a value for 43, and was 0.13 eV off on average (7% of the gap). That missed our marks, but beat predicting no change between like cases. Against 24 measured levels of transition metals placed likewise, HSE06 was 0.18 eV off on average (13% of the gap). That passed our check. Against 9 measured levels in insulators, which are less surely assigned, HSE06 gave a value for 7, and was 0.54 eV off on average (8% of the insulator's calculated gap), mostly too low. That missed our marks, but beat predicting no change between like cases. Against 36 measured valence offsets at insulators, HSE06 was 0.73 eV off on average (36% of their size), mostly too low. That missed our marks, but beat predicting no change between like cases. HSE06's isotropic hyperfine couplings were a median of 22% from 9 measured ones. That missed our marks, but beat predicting no change between like cases. For SiO₂ on strained Si₀.₅Ge₀.₅(001), the HSE06 barrier for electrons from Si₀.₅Ge₀.₅ into amorphous SiO₂, as a mean over its interfaces, is 0.70 eV (23%) under one laboratory's measurement. On SiO₂ on strained Si₀.₅Ge₀.₅(001): The disorder of so small a cell leaves a built-in field of about 0.5 V/nm in the film, in HSE06, which shifts its levels with depth."], "members": [{"member": "Cl", "note": "In HSE06's charge +1 the passivant has left the defect's own atoms, and bonds to Si125. In HSE06's charge 0 the passivant has left the defect's own atoms, and bonds to Si125. In HSE06's charge −1 the passivant has left the defect's own atoms, and bonds to Si125. In HSE06's charge +1 and 0 the named bond is still whole, and another has broken.", "HSE06": 0.22, "HISS": 0.53, "TASK": 0.19, "r²SCAN": -0.02}, {"member": "F", "note": "In HSE06 these two charges are never the lowest together. In HSE06's charge 0 the passivant has left the defect's own atoms, and bonds to Si125.", "HSE06": 0.24, "HISS": 0.58, "TASK": 0.12, "r²SCAN": -0.03}, {"member": "H", "note": "In HSE06 these two charges are never the lowest together.", "HSE06": 0.31, "HISS": 0.58, "TASK": 0.04, "r²SCAN": 0.09}, {"member": "N", "note": "In HSE06 these two charges are never the lowest together. In HSE06's charge +1 the named bond is still whole, and another has broken. With the passivant: In HSE06's charge 0 and −1 the defect's rebonding has left Ge95 short of a bond, about 5 Å away and 2.3 Å into the Si₀.₅Ge₀.₅ from interface 1, strained Si₀.₅Ge₀.₅(001) under SiO₂. In charge 0 an unpaired electron is centred there. A carrier on such an atom counts as staying at the defect, but the place given and the model of the images don't follow it there. ", "HSE06": 0.21, "HISS": 0.43, "TASK": 0.08, "r²SCAN": 0.03}], "agreement": {"margin": 0.05, "HISS against HSE06": {"on_each_member's_sign": {"agree": 4, "disagree": 0}, "on_each_pair's_order": {"agree": 1, "disagree": 0, "too_close_to_tell": 5}, "mean_difference": 0.285, "mean_absolute_difference_as_percent_of_the_mean_size": 116.3, "mean_absolute_difference_in_changes_between_members_as_percent_of_their_mean_size": 125.0}, "TASK against HSE06": {"on_each_member's_sign": {"agree": 3, "disagree": 0, "too_close_to_tell": 1}, "on_each_pair's_order": {"agree": 0, "disagree": 2, "too_close_to_tell": 4}, "mean_difference": -0.138, "mean_absolute_difference_as_percent_of_the_mean_size": 56.1, "mean_absolute_difference_in_changes_between_members_as_percent_of_their_mean_size": 228.1}, "r²SCAN against HSE06": {"on_each_member's_sign": {"agree": 1, "disagree": 0, "too_close_to_tell": 3}, "on_each_pair's_order": {"agree": 3, "disagree": 0, "too_close_to_tell": 3}, "mean_difference": -0.228, "mean_absolute_difference_as_percent_of_the_mean_size": 92.9, "mean_absolute_difference_in_changes_between_members_as_percent_of_their_mean_size": 90.6}}}, {"quantity": "the level +1/−1 with the passivant, in eV over the valence edge of Si₀.₅Ge₀.₅", "methods_and_checks": ["Plane-wave PAW DFT, with waves that fade out about a cutoff of 510 eV and end at 561, the one k-point (¼, ¼, ¼) and 0.01 eV of Gaussian smearing. The meta-GGA r²SCAN and the screened hybrid HSE06 each relaxed all the atoms, at a fixed lattice. The learned potential PET-MAD proposed the forms. Each defect is in its lowest held charge, and a group such as OH is whole unless a note says otherwise. A layer's band edges are calculated apart, in the same functional on a k-mesh, and lined up by the potential at its inner atoms. They are the bulk material's, and lack a thin layer's confinement, though a monolayer's are those of the lone sheet. A crystal's have r²SCAN's shift from spin–orbit coupling, which nothing else has, and a glass's lie in the tails of its bands. Against 10 measured activation energies of H₂'s reaction with dangling bonds and of the H's loss, with zero-point terms, HSE06 was 0.35 eV off on average (16% of their size). That missed our marks, but beat predicting no change between like cases. The others' mean misses were: HISS 0.36 eV (17%), r²SCAN 0.39 eV (18%). At the Si and Ge of a channel, its barriers counted from H₂ in the gas were on average 0.33 eV too low (21%), and its energies to free an H atom 0.48 eV too high (18%). Some of the measured barriers count from H₂ dissolved in the oxide, which could move that first error by 0.1 eV (6%) either way. Those are all in Si, SiGe, SiC or SiO₂, and no other material's, passivant's or step's energy was checked. r²SCAN's anharmonic X–H stretches were on average 2.6% from 12 measured ones, some of them on free surfaces. That failed our check, as it did no better between like cases than predicting no change. Against 10 measured levels of dangling bonds at Si and SiC under SiO₂, HSE06 was 0.58 eV off on average (28% of the gap). That failed our check, as it did no better between like cases than predicting no change. On Si its +1/0 levels were on average 0.31 eV too low (28%), and its 0/−1 levels 0.13 eV too high (12%). On SiC those of a C adatom over a second-layer C, which may not be the measured centre, were 2.01 eV too high (62%). Against 46 measured levels of main-group defects in bulk crystals, placed in the middle of such stacks' channels, HSE06 gave a value for 43, and was 0.13 eV off on average (7% of the gap). That missed our marks, but beat predicting no change between like cases. Against 24 measured levels of transition metals placed likewise, HSE06 was 0.18 eV off on average (13% of the gap). That passed our check. Against 9 measured levels in insulators, which are less surely assigned, HSE06 gave a value for 7, and was 0.54 eV off on average (8% of the insulator's calculated gap), mostly too low. That missed our marks, but beat predicting no change between like cases. Against 36 measured valence offsets at insulators, HSE06 was 0.73 eV off on average (36% of their size), mostly too low. That missed our marks, but beat predicting no change between like cases. HSE06's isotropic hyperfine couplings were a median of 22% from 9 measured ones. That missed our marks, but beat predicting no change between like cases. For SiO₂ on strained Si₀.₅Ge₀.₅(001), the HSE06 barrier for electrons from Si₀.₅Ge₀.₅ into amorphous SiO₂, as a mean over its interfaces, is 0.70 eV (23%) under one laboratory's measurement. On SiO₂ on strained Si₀.₅Ge₀.₅(001): The disorder of so small a cell leaves a built-in field of about 0.5 V/nm in the film, in HSE06, which shifts its levels with depth."], "members": [{"member": "F", "note": "In HSE06's charge 0 the passivant has left the defect's own atoms, and bonds to Si125.", "HSE06": 0.37, "HISS": 0.62, "TASK": 0.08, "r²SCAN": 0.11}, {"member": "H", "HSE06": 0.35, "HISS": 0.56, "TASK": 0.2, "r²SCAN": 0.13}, {"member": "N", "note": "In HSE06's charge +1 the named bond is still whole, and another has broken. With the passivant: In HSE06's charge 0 and −1 the defect's rebonding has left Ge95 short of a bond, about 5 Å away and 2.3 Å into the Si₀.₅Ge₀.₅ from interface 1, strained Si₀.₅Ge₀.₅(001) under SiO₂. In charge 0 an unpaired electron is centred there. A carrier on such an atom counts as staying at the defect, but the place given and the model of the images don't follow it there. ", "HSE06": 0.47, "HISS": 0.71, "TASK": 0.2, "r²SCAN": 0.21}], "agreement": {"margin": 0.05, "HISS against HSE06": {"on_each_member's_sign": {"agree": 3, "disagree": 0}, "on_each_pair's_order": {"agree": 2, "disagree": 0, "too_close_to_tell": 1}, "mean_difference": 0.233, "mean_absolute_difference_as_percent_of_the_mean_size": 58.8, "mean_absolute_difference_in_changes_between_members_as_percent_of_their_mean_size": 33.3}, "TASK against HSE06": {"on_each_member's_sign": {"agree": 3, "disagree": 0}, "on_each_pair's_order": {"agree": 1, "disagree": 0, "too_close_to_tell": 2}, "mean_difference": -0.237, "mean_absolute_difference_as_percent_of_the_mean_size": 59.7, "mean_absolute_difference_in_changes_between_members_as_percent_of_their_mean_size": 116.7}, "r²SCAN against HSE06": {"on_each_member's_sign": {"agree": 3, "disagree": 0}, "on_each_pair's_order": {"agree": 2, "disagree": 0, "too_close_to_tell": 1}, "mean_difference": -0.247, "mean_absolute_difference_as_percent_of_the_mean_size": 62.2, "mean_absolute_difference_in_changes_between_members_as_percent_of_their_mean_size": 33.3}}}]}